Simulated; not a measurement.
{"material": "P6/mmm YSi₂(10-11) on C2/c Cu₆Sn₅(110)", "family": "joints between two conductors", "design": {"substrate": "Cu6Sn5", "film": "YSi2 P6/mmm", "fit": 1}, "method": "One abrupt interface between two stoichiometric slabs in vacuum, at 0 K, with the film strained to the substrate. Indices are on the axes of each space group's standard setting. Each crystal was relaxed beforehand in r²SCAN+rVV10 in VASP. The learned potential PET-MAD ranked its faces and endings, and with D3 chose the arrangement, and but for magnetic metals and some other magnets set the film's thinning and inner displacements and each slab's far face, which DFT holds as they are. r²SCAN+rVV10 in our DFT code (PAW, 480 eV, dipole correction) relaxed up to 6 Å on each side of the interface, and the same atoms of each slab alone, for up to three pairs of endings. The values are those of the pair with the highest work of separation less the cost of its two cuts, which is the potential's less what the bare slabs gain in DFT.", "check_against_measurements": {"summary": "The works were compared with published values for 30 pairs. The 6 pairs of solid elements, whose values rest on estimated surface energies, were 0.27 J/m² off (root mean square), but the 24 of a metal on a carbide, nitride or boride, mostly measured as liquid drops and then raised by 28% (the median by which the solid metals' calculated surface energies exceed their liquids' measured surface tensions), were 1.3 J/m² too high on average, and their differences hardly beat predicting none (1.15 against 1.26 J/m²). The work functions of 41 faces, nearly all of elements, were 0.31 eV off, and 0.11 eV too low on average. Works between other compounds, and the distance, are unchecked. About a fifth of the library was added after this comparison: most of its magnets, ordered alloys and semimetals, every crystal of over 24 atoms, and those with Pr, Nd or a noble gas.", "properties": {"work of separation": {"bar": "missed, with an error in a change of 1.18 J/m², against a bar of 0.45 and 1.44 for predicting no change", "least_change_taken_as_resolved": "1.45 J/m²"}, "contact potential": {"bar": "missed, with an error in a change of 0.41 eV, against a bar of 0.30 and 0.82 for predicting no change", "least_change_taken_as_resolved": "0.45 eV"}}}, "warnings": ["Nothing tests how far the two crystals would react in time, or whether this interface could be grown. Other faces, endings or oxygen contents can give very different values."], "caution": "Some of these results are doubtful; see the notes after them.", "substrate": {"formula": "Cu6Sn5", "space_group": "C2/c", "lattice_lengths_A": [10.944, 7.237, 9.824], "face": "(110)", "cells_in_the_ending": 1, "outer_planes_before_relaxing": "Cu₂, Sn at 0.3 Å, Cu₂Sn₂ at 1.3 Å, Cu at 1.6 Å", "on_the_relaxed_bare_face": "each element's outermost atom lies at a depth of 0.0 Å for Sn and 0.2 Å for Cu", "bare_work_function_eV": 4.34}, "film": {"formula": "YSi2", "space_group": "P6/mmm", "lattice_lengths_A": [4.067, 4.067, 3.975], "face": "(10-11)", "cells_in_the_ending": 1, "outer_planes_before_relaxing": "Si, Y at 0.4 Å, Si at 0.9 Å, Si at 2.6 Å", "on_the_relaxed_bare_face": "each element's outermost atom lies at a depth of 0.0 Å for Si and 0.7 Å for Y", "note": "The lattice lengths are the unstrained crystal's, and the bare levels the strained film's.", "bare_work_function_eV": 4.12}, "fit": "6 cells of YSi₂(10-11) on 2 of Cu₆Sn₅(110), with [11-2-3] along [1-12], in 127.9 Å² and 178 atoms; the film is strained by +2.3% and −3.5% in the plane and +0.3% along its normal", "values": {"work_of_separation_J_per_m2": 1.64, "shortest_distance_across_A": 2.28, "contact_potential_eV": -0.22}, "standard_errors": {}, "definitions": {"work_of_separation_J_per_m2": "The energy to part the interface into two relaxed slabs, with the film still strained.", "shortest_distance_across_A": "The shortest distance between an atom of the substrate and one of the film.", "contact_potential_eV": "The film's work function less the substrate's, on the bare faces that join."}, "search": ["the learned potential PET-MAD, with D3's dispersion, relaxed 48 placings of 3 pairs of endings, and has a work of separation of 1.78 J/m² for this one", "Cu₆Sn₅ ends, before relaxing and in one cell of its face, in Cu₂, Sn at 0.3 Å, Cu₂Sn₂ at 1.3 Å, Cu at 1.6 Å", "YSi₂ ends, before relaxing and in one cell of its face, in Si, Y at 0.4 Å, Si at 0.9 Å, Si at 2.6 Å"], "other_endings": ["in the same DFT with Cu₆Sn₅ ending in CuSn, Cu₂Sn₂ at 1.0 Å, Cu at 1.3 Å, Sn at 1.9 Å (the cut goes through a plane of Cu₂Sn, and leaves it partly filled, with CuSn), which ranks 0.20 J/m² behind: contact potential −0.32 eV and work of separation 1.44 J/m², with a bare work function of 4.45 eV for Cu₆Sn₅ and Si–Cu nearest across (its joined cell's furthest atom, of Cu, moved 1.15 Å)", "in the same DFT with Cu₆Sn₅ ending in Sn, CuSn at 0.7 Å, CuSn at 1.1 Å, Cu₂Sn₂ at 2.1 Å, which ranks 0.50 J/m² behind: contact potential −0.30 eV and work of separation 1.14 J/m², with a bare work function of 4.42 eV for Cu₆Sn₅ and Si–Cu nearest across (its joined cell's furthest atom, of Sn, moved 0.56 Å)"], "bonding": "shortest distance across 2.28 Å (Si–Cu, the film's atom first); contacts within 1.17 times their covalent radii and 0.7 Å of both atoms' shortest: Si–Cu 9.4 per nm² at 2.28–2.54 Å, Si–Sn 1.6 per nm² at 2.67–2.75 Å, Y–Cu 6.3 per nm² at 2.86–3.36 Å, Y–Sn 4.7 per nm² at 3.17–3.41 Å", "structure": {"cell_A": [[-5.335, 9.747, 0.0], [-7.785, -9.747, 0.0], [0.0, 0.0, 38.4]], "symbols": "Sn Sn Cu Cu Sn Sn Sn Cu Cu Cu Sn Cu Cu Sn Cu Cu Cu Sn Sn Sn Cu Cu Sn Sn Cu Cu Sn Sn Sn Cu Cu Cu Sn Cu Cu Sn Cu Cu Cu Sn Sn Sn Cu Cu Sn Sn Cu Cu Sn Sn Sn Cu Cu Cu Sn Cu Cu Sn Cu Cu Cu Sn Sn Sn Cu Cu Sn Sn Cu Cu Sn Sn Sn Cu Cu Cu Sn Cu Cu Sn Cu Cu Cu Sn Sn Sn Cu Cu Si Y Si Si Y Si Si Y Si Si Y Si Si Y Si Si Y Si Si Y Si Si Y Si Si Y Si Si Y Si Si Y Si Si Y Si Si Y Si Si Y Si Si Y Si Si Y Si Si Y Si Si Y Si Si Y Si Si Y Si Si Y Si Si Y Si Si Y Si Si Y Si Si Y Si Si Y Si Si Y Si Si Y Si Si Y Si Si Y Si", "substrate_atoms": 88, "positions_from_the_learned_potential_A": [[-4.9, 4.54, 7.0], [-9.52, -5.9, 7.4], [-5.26, 7.02, 7.91], [-6.03, 2.31, 7.96], [-3.81, 0.71, 7.89], [-6.72, -0.26, 8.62], [-8.88, -3.19, 8.71], [-11.03, -1.66, 9.01], [-3.88, 3.14, 9.08], [-1.66, 1.82, 9.15], [-4.31, 5.66, 9.84], [-9.08, -0.53, 10.07], [-9.73, -5.42, 10.17], [-6.17, 3.03, 10.52], [-10.05, -2.85, 11.1], [-7.84, -4.17, 11.24], [-0.68, 0.63, 11.29], [-3.06, 1.97, 11.33], [-11.5, -0.65, 11.46], [-7.97, -1.7, 12.34], [-4.53, 6.54, 12.37], [-5.34, 1.69, 12.67], [-10.07, -4.86, 12.8], [-5.63, 4.35, 13.42], [-10.38, -2.23, 13.61], [-3.37, 2.71, 13.86], [-1.15, 1.23, 13.86], [-4.19, 0.19, 14.69], [-4.98, 7.18, 14.97], [-8.48, -1.13, 14.88], [-9.01, -6.02, 14.93], [-5.63, 2.35, 15.15], [-9.36, -3.53, 15.8], [-6.61, 0.15, 16.03], [-5.9, 4.79, 16.05], [-3.5, 3.56, 16.35], [-7.7, -3.85, 18.34], [-4.0, 5.91, 17.18], [-4.64, 1.23, 17.28], [-8.12, -6.9, 17.46], [-8.84, -0.24, 17.41], [-12.23, -1.42, 17.97], [-9.89, -2.56, 18.1], [-2.66, 2.32, 18.4], [-6.13, -5.21, 7.0], [-8.3, 3.84, 7.4], [-6.48, -2.73, 7.91], [-7.26, -7.44, 7.96], [-10.37, 0.71, 7.89], [-5.5, 9.49, 8.62], [-7.65, 6.55, 8.71], [-4.47, -1.66, 9.01], [-10.44, 3.14, 9.08], [-8.22, 1.82, 9.15], [-5.53, -4.09, 9.84], [-2.52, -0.53, 10.07], [-8.5, 4.33, 10.17], [-7.4, -6.71, 10.52], [-3.49, -2.85, 11.1], [-6.61, 5.58, 11.24], [-7.24, 0.63, 11.29], [-9.62, 1.97, 11.33], [-4.94, -0.65, 11.46], [-1.41, -1.7, 12.34], [-5.76, -3.21, 12.37], [-6.57, -8.06, 12.67], [-8.85, 4.88, 12.8], [-6.8, -5.39, 13.45], [-3.84, -2.26, 13.66], [-9.95, 2.69, 13.89], [-7.72, 1.22, 13.86], [-10.77, 0.15, 14.73], [-6.18, -2.55, 15.06], [-1.92, -1.14, 14.9], [-7.88, 3.68, 14.99], [-6.85, -7.41, 15.19], [-2.9, -3.56, 15.86], [-7.79, -9.7, 15.98], [-7.04, -4.84, 16.13], [-10.09, 3.48, 16.47], [-6.35, 6.28, 17.91], [-5.21, -3.96, 17.7], [-11.33, 1.06, 17.37], [-6.97, 2.71, 17.44], [-2.24, -0.09, 17.33], [-5.51, -1.3, 17.82], [-3.23, -2.39, 18.11], [-9.43, 2.07, 18.56], [-3.53, -3.7, 31.4], [-8.52, 3.06, 30.7], [-5.47, -4.81, 30.56], [-6.58, 4.18, 28.61], [-3.55, -3.68, 28.2], [-8.48, 3.04, 27.79], [-9.64, 4.02, 26.02], [-6.65, 4.25, 25.59], [-3.59, -3.64, 25.16], [-4.77, -2.65, 23.44], [-9.69, 4.08, 22.99], [-6.7, 4.3, 22.56], [-7.84, 5.16, 20.69], [-4.81, 5.4, 20.32], [-4.41, -5.49, 19.51], [-6.2, 1.18, 31.4], [-5.85, -1.81, 30.7], [-8.13, 0.07, 30.56], [-3.92, -0.7, 28.61], [-6.21, 1.19, 28.2], [-5.81, -1.84, 27.79], [-6.98, -0.86, 26.02], [-3.99, -0.62, 25.59], [-6.26, 1.24, 25.16], [-7.43, 2.24, 23.44], [-7.01, -0.78, 23.01], [-4.02, -0.56, 22.62], [-5.14, 0.34, 20.79], [-2.17, 0.46, 20.51], [-7.08, -0.73, 19.9], [-6.13, -6.95, 31.4], [-11.12, -0.19, 30.7], [-8.06, -8.06, 30.56], [-9.18, 0.93, 28.61], [-6.14, -6.93, 28.2], [-11.07, -0.21, 27.79], [-12.24, 0.77, 26.02], [-9.25, 1.0, 25.59], [-6.19, -6.89, 25.16], [-7.38, -5.92, 23.4], [-12.29, 0.83, 22.94], [-9.31, 1.1, 22.58], [-10.36, 2.16, 20.74], [-7.36, 2.22, 20.54], [-12.22, 1.07, 19.67], [-8.79, -2.07, 31.4], [-8.45, -5.06, 30.7], [-10.73, -3.18, 30.56], [-6.51, -3.95, 28.61], [-8.81, -2.06, 28.2], [-8.4, -5.09, 27.79], [-9.57, -4.11, 26.02], [-6.58, -3.87, 25.59], [-8.85, -2.01, 25.16], [-10.02, -1.03, 23.39], [-9.61, -4.03, 22.94], [-6.65, -3.8, 22.59], [-7.77, -2.89, 20.72], [-4.79, -2.71, 20.55], [-9.66, -4.05, 19.81], [-0.94, -0.45, 31.4], [-5.93, 6.31, 30.7], [-2.87, -1.56, 30.56], [-11.77, -2.32, 28.61], [-0.95, -0.43, 28.2], [-5.88, 6.29, 27.79], [-7.05, 7.27, 26.02], [-11.84, -2.25, 25.59], [-1.0, -0.39, 25.16], [-2.14, 0.62, 23.41], [-7.08, 7.29, 22.98], [-11.89, -2.18, 22.49], [-5.17, 8.6, 20.66], [-9.95, -0.87, 20.42], [-7.13, 7.28, 19.89], [-3.6, 4.43, 31.4], [-3.26, 1.44, 30.7], [-5.54, 3.32, 30.56], [-9.11, -7.2, 28.61], [-3.62, 4.44, 28.2], [-3.21, 1.41, 27.79], [-4.38, 2.39, 26.02], [-9.18, -7.12, 25.59], [-3.66, 4.48, 25.16], [-4.79, 5.47, 23.35], [-4.41, 2.45, 22.96], [-9.26, -7.04, 22.47], [-2.62, 3.48, 20.52], [-7.32, -5.85, 20.45], [-4.66, 2.35, 19.55]], "relaxed_positions_A": [[-4.9, 4.54, 7.0], [-9.52, -5.9, 7.4], [-5.26, 7.02, 7.91], [-6.03, 2.31, 7.96], [-3.81, 0.71, 7.89], [-6.72, -0.26, 8.62], [-8.88, -3.19, 8.71], [-11.03, -1.66, 9.01], [-3.88, 3.14, 9.08], [-1.66, 1.82, 9.15], [-4.31, 5.66, 9.84], [-9.08, -0.53, 10.07], [-9.73, -5.42, 10.17], [-6.17, 3.03, 10.52], [-10.05, -2.85, 11.1], [-7.84, -4.17, 11.24], [-0.68, 0.63, 11.29], [-3.06, 1.97, 11.33], [-11.5, -0.65, 11.46], [-7.97, -1.7, 12.34], [-4.53, 6.54, 12.37], [-5.34, 1.69, 12.67], [-10.07, -4.86, 12.8], [-5.64, 4.35, 13.43], [-10.4, -2.22, 13.6], [-3.39, 2.73, 13.89], [-1.16, 1.27, 13.87], [-4.2, 0.2, 14.69], [-5.0, 7.21, 14.95], [-8.49, -1.12, 14.86], [-9.01, -5.98, 14.94], [-5.64, 2.36, 15.18], [-9.39, -3.48, 15.82], [-6.6, 0.11, 16.04], [-5.9, 4.79, 16.05], [-3.48, 3.59, 16.39], [-7.69, -3.86, 18.41], [-4.06, 5.96, 17.14], [-4.66, 1.23, 17.31], [-8.1, -6.84, 17.46], [-8.89, -0.31, 17.4], [-12.29, -1.41, 18.05], [-9.94, -2.63, 18.15], [-2.63, 2.29, 18.43], [-6.13, -5.21, 7.0], [-8.3, 3.84, 7.4], [-6.48, -2.73, 7.91], [-7.26, -7.44, 7.96], [-10.37, 0.71, 7.89], [-5.5, 9.49, 8.62], [-7.65, 6.55, 8.71], [-4.47, -1.66, 9.01], [-10.44, 3.14, 9.08], [-8.22, 1.82, 9.15], [-5.53, -4.09, 9.84], [-2.52, -0.53, 10.07], [-8.5, 4.33, 10.17], [-7.4, -6.71, 10.52], [-3.49, -2.85, 11.1], [-6.61, 5.58, 11.24], [-7.24, 0.63, 11.29], [-9.62, 1.97, 11.33], [-4.94, -0.65, 11.46], [-1.41, -1.7, 12.34], [-5.76, -3.21, 12.37], [-6.57, -8.06, 12.67], [-8.85, 4.88, 12.8], [-6.82, -5.39, 13.46], [-3.83, -2.26, 13.67], [-9.97, 2.71, 13.91], [-7.72, 1.26, 13.88], [-10.76, 0.17, 14.76], [-6.18, -2.52, 15.03], [-1.93, -1.11, 14.86], [-7.9, 3.73, 14.99], [-6.85, -7.39, 15.21], [-2.88, -3.5, 15.92], [-7.77, -9.7, 15.98], [-7.03, -4.78, 16.16], [-10.09, 3.51, 16.48], [-6.37, 6.2, 17.97], [-5.2, -3.98, 17.81], [-11.34, 1.09, 17.41], [-6.98, 2.71, 17.43], [-2.22, -0.08, 17.31], [-5.56, -1.34, 17.86], [-3.21, -2.33, 18.19], [-9.38, 2.08, 18.55], [-3.59, -3.74, 31.45], [-8.58, 3.02, 30.75], [-5.53, -4.85, 30.61], [-6.65, 4.13, 28.66], [-3.61, -3.73, 28.25], [-8.54, 2.99, 27.84], [-9.71, 3.97, 26.07], [-6.72, 4.2, 25.64], [-3.65, -3.69, 25.21], [-4.78, -2.7, 23.48], [-9.7, 4.03, 23.07], [-6.67, 4.28, 22.63], [-7.84, 5.13, 20.8], [-4.77, 5.46, 20.38], [-4.37, -5.52, 19.6], [-6.26, 1.13, 31.45], [-5.92, -1.86, 30.75], [-8.2, 0.02, 30.61], [-3.98, -0.75, 28.66], [-6.28, 1.14, 28.25], [-5.87, -1.88, 27.84], [-7.04, -0.9, 26.07], [-4.05, -0.67, 25.64], [-6.32, 1.19, 25.21], [-7.44, 2.2, 23.47], [-7.02, -0.83, 23.1], [-3.99, -0.6, 22.69], [-5.13, 0.34, 20.89], [-2.2, 0.41, 20.54], [-7.04, -0.73, 20.0], [-6.19, -6.99, 31.45], [-11.18, -0.23, 30.75], [-8.12, -8.1, 30.61], [-9.24, 0.88, 28.66], [-6.2, -6.98, 28.25], [-11.13, -0.26, 27.84], [-12.3, 0.72, 26.07], [-9.31, 0.96, 25.64], [-6.25, -6.93, 25.21], [-7.38, -5.99, 23.42], [-12.29, 0.78, 23.01], [-9.3, 1.05, 22.62], [-10.29, 2.14, 20.75], [-7.34, 2.23, 20.59], [-12.15, 1.02, 19.74], [-8.86, -2.12, 31.45], [-8.51, -5.11, 30.75], [-10.79, -3.23, 30.61], [-6.57, -3.99, 28.66], [-8.87, -2.11, 28.25], [-8.47, -5.13, 27.84], [-9.63, -4.15, 26.07], [-6.64, -3.92, 25.64], [-8.92, -2.06, 25.21], [-10.02, -1.07, 23.42], [-9.58, -4.06, 23.02], [-6.65, -3.87, 22.63], [-7.72, -2.91, 20.76], [-4.78, -2.71, 20.61], [-9.6, -4.07, 19.89], [-1.0, -0.49, 31.45], [-5.99, 6.26, 30.75], [-2.93, -1.61, 30.61], [-11.84, -2.37, 28.66], [-1.01, -0.48, 28.25], [-5.94, 6.24, 27.84], [-7.11, 7.22, 26.07], [-11.91, -2.29, 25.64], [-1.06, -0.44, 25.21], [-2.12, 0.61, 23.44], [-7.08, 7.26, 23.06], [-11.89, -2.21, 22.52], [-5.17, 8.59, 20.7], [-9.93, -0.91, 20.46], [-7.11, 7.2, 19.97], [-3.67, 4.38, 31.45], [-3.32, 1.39, 30.75], [-5.6, 3.27, 30.61], [-9.17, -7.24, 28.66], [-3.68, 4.39, 28.25], [-3.28, 1.36, 27.84], [-4.44, 2.34, 26.07], [-9.24, -7.17, 25.64], [-3.73, 4.44, 25.21], [-4.77, 5.44, 23.38], [-4.41, 2.42, 23.04], [-9.27, -7.07, 22.48], [-2.61, 3.47, 20.53], [-7.32, -5.92, 20.48], [-4.62, 2.31, 19.6]], "largest_force_eV_per_A": 0.026}, "notes_on_the_results": {"warnings": ["The joined cell has rearranged, moving an atom of Cu in Cu₆Sn₅ by 2.0 Å, and another search could end elsewhere."]}, "run_times": ["structure search with the learned potential PET-MAD and D3 (178 atoms): 397 s on 16 vCPUs (AMD EPYC).", "r²SCAN+rVV10 relaxation of a slab in our DFT code, 7 runs (88 to 178 atoms): 94 to 631 s each on 16 vCPUs (AMD EPYC, Intel Xeon).", "r²SCAN+rVV10 single point of a slab in our DFT code, 3 runs (178 atoms): 440 to 540 s each on 60 vCPUs (AMD EPYC, Intel Xeon).", "r²SCAN+rVV10 single point of a slab in our DFT code, 4 runs (88 to 90 atoms): 94 to 212 s each on 16 vCPUs (AMD EPYC)."]}